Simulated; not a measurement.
{"material": "amorphous SiO₂/largely crystalline HfO₂ with an oxide layer of 50% Nd and 50% Sc, at 3.6×10¹⁴ cations/cm²", "family": "thinner and thicker dipole layers between amorphous silica and largely crystalline hafnia", "design": {"dopant": "Sc", "codopant": "Nd", "share": 50, "cations": 4}, "added_cations_1e14_per_cm2": {"Nd": 1.81, "Sc": 1.81}, "method": "Learned potentials made this structure. NEP89 quenched the two films, and PET-MAD relaxed them, and then, with every mass set to 25 u, melted the middle of the stack at 5000 K, held it at 3200 K for 4.5 ps, cooled it to 1400 K in 9 ps and then to 100 K, and relaxed it. r²SCAN in our DFT code at 500 eV (PAW, Γ point, dipole correction) then relaxed it for up to 12 steps, towards 0.12 eV/Å. Atoms tagged 0 stayed where the potentials put them, and those tagged 2 moved as one body. The undoped stacks' and crystalline oxides' values were calculated beforehand in our DFT code, with the same PAW files. A threshold shift is the vacuum step of a blank, which is the same stack with a layer of HfO₂, less this stack's. The learned potential is poor for open 4f shells, so it melted La in place of Nd, and only the DFT relaxation tells the two apart. There Nd is trivalent, with its 4f electrons held in the core, so their levels are left out of the gap. The blank's layer has as many cations as this one. What HSE06 adds to the blank is taken from a blank with eight. No cell was tested for whether bonds still join the silica to the hafnia.", "check_against_measurements": "At this dose the method failed its check. With La, Al and Y, mean shifts from the blank were 0.165 V off, where predicting no shift gives 0.166, though the three came out in the measured order. From the stack with no layer, which wasn't the check's zero, they were 0.05 V off. The measured values were interpolated or scaled from other doses, and the other elements and quantities are unchecked at this one. No measured shift was compared for Nd. Measured with Sc alone, in other stacks: −0.05 V for a whole film of its oxide, with fixed charge taken out (Adachi et al., ECS Transactions 11(4), 157, 2007).", "limits": "There is no silicon channel, gate metal or fixed charge, and the layer was put at the interface by hand. The potentials have no explicit long-range electrostatics. PET-MAD's energies favour large dipoles more than r²SCAN's do, so it probably exaggerates differences between layers. The slab's free faces can set its gap. The melt's height is fixed by an assumed volume for each oxide, which the added thickness mostly repeats.", "note": "This is one small glass. Its step scatters from glass to glass by 0.6 to 1.2 V, depending on the layer, so only the mean of many is a prediction. A state's shares are as our DFT code divides it among the atoms, and another division would give other shares.", "caution": "Some of these results are doubtful; see the notes after them.", "zero_of_the_shifts": "The blank only adds HfO₂ to HfO₂, which should shift nothing, yet its vacuum step lies 0.21 ± 0.05 V from that of the stack with no layer, for an unknown cause. So the zero of these shifts is unsure by about that much, and those from the blank were mostly more negative than the measured ones.", "threshold_shift_of_all_cells_V": {"mean": -0.239, "standard_error": 0.07, "cells": 127, "mean_from_the_stack_with_no_layer": -0.028}, "r2SCAN": {"vacuum_step_hafnia_less_silica_eV": -1.885, "slab_gap_eV": 3.8, "highest_filled_state_shares": {"Si": 0.0, "O": 0.94, "Hf": 0.04, "Nd": 0.02, "Sc": 0.0}, "lowest_empty_state_shares": {"Si": 0.0, "O": 0.39, "Hf": 0.6, "Nd": 0.0, "Sc": 0.0}, "threshold_shift_V": -0.051, "largest_force_left_eV_per_angstrom": 0.11, "dopants": {"Nd": {"effective_coordination_number": 4.55, "oxygen_bond_angstrom": 2.331, "share_of_its_oxygens_on_Si": 0.55, "share_of_its_oxygens_on_Hf": 0.64}, "Sc": {"effective_coordination_number": 4.97, "oxygen_bond_angstrom": 2.057, "share_of_its_oxygens_on_Si": 0.27, "share_of_its_oxygens_on_Hf": 0.91}}, "Si_O_Si_bridges": 42, "oxygens_on_one_Si": 12, "O_O_bonds": 0}, "structure_from_the_learned_potentials": {"cell_angstrom": [10.5, 10.5, 28.0], "elements": "Si O O O O Si Si O O O Si O Si O O Si Si O Si Si O O O O O O O Si O O Si O O O O O O O Si O Si Si O O Si O Si O O O O Si O O O O Si O O O Si O O Si O O Si O O Si Si Si O Hf Hf O O O O O O O O Hf O Hf O O O O O Hf O Hf O Hf O O O O O Hf Hf O O Hf Hf O O O O O Hf Hf O O O O Hf Hf O O O O Hf Hf O O O O Hf Hf O O Hf Hf O Hf Hf O O O Hf O O Nd Sc O Nd O O O Sc O", "tags": "0000010110110111001010101011001011000011011001010110110111100001101001002212221211111122212121211221211122121112221111221221121112222221122122111111111111", "positions_angstrom": [[2.89, 8.423, 5.892], [7.888, 6.806, 6.24], [8.286, 2.009, 7.219], [9.665, 8.575, 5.744], [4.387, 8.602, 5.317], [8.356, 2.316, 17.747], [6.776, 9.222, 8.774], [3.684, 2.999, 10.236], [2.9, 4.055, 13.235], [8.072, 8.752, 7.91], [0.043, 8.287, 13.893], [0.364, 4.912, 13.247], [1.938, 3.24, 6.959], [7.172, 10.115, 10.053], [7.506, 7.926, 11.621], [8.004, 4.49, 9.328], [1.843, 8.073, 8.433], [3.144, 2.26, 6.48], [6.594, 6.862, 10.723], [1.388, 6.0, 6.434], [5.543, 1.532, 11.1], [4.971, 0.527, 5.727], [0.299, 7.872, 12.326], [1.742, 9.541, 5.535], [9.01, 3.3, 9.903], [8.966, 5.626, 8.429], [7.41, 5.458, 10.45], [9.248, 0.547, 12.816], [0.643, 9.047, 7.892], [0.4, 2.81, 6.655], [10.053, 2.023, 10.157], [2.182, 4.626, 6.196], [2.64, 9.05, 12.376], [9.471, 1.74, 13.866], [7.006, 9.18, 5.482], [5.868, 2.868, 6.171], [1.496, 6.551, 7.966], [10.315, 5.756, 6.136], [1.819, 7.863, 11.687], [5.326, 6.408, 11.553], [8.16, 8.385, 6.316], [7.021, 9.473, 11.586], [7.807, 10.332, 12.698], [10.125, 0.452, 6.264], [8.85, 5.644, 6.805], [1.031, 2.393, 10.71], [0.329, 9.528, 6.354], [1.903, 8.01, 10.066], [4.987, 1.571, 8.231], [9.563, 0.971, 11.288], [2.436, 6.512, 12.436], [9.874, 1.693, 7.236], [10.162, 9.929, 13.711], [3.662, 0.352, 10.308], [2.157, 7.042, 5.457], [3.809, 0.683, 13.129], [4.533, 0.334, 11.724], [1.785, 4.767, 10.882], [6.251, 7.771, 9.421], [5.635, 9.435, 7.647], [4.702, 1.822, 6.638], [6.578, 3.609, 8.533], [3.113, 8.473, 7.509], [1.76, 4.98, 12.499], [9.387, 7.483, 14.696], [1.97, 3.516, 8.544], [2.136, 3.418, 10.109], [10.328, 1.296, 8.721], [8.047, 4.34, 6.341], [4.528, 1.687, 9.795], [7.188, 3.207, 7.063], [5.518, 9.542, 6.034], [3.485, 2.202, 20.855], [10.484, 0.732, 22.249], [3.683, 5.246, 18.55], [6.981, 2.202, 20.86], [5.23, 4.689, 22.625], [5.236, 7.131, 22.676], [6.971, 8.486, 16.912], [5.237, 9.939, 22.622], [3.186, 1.495, 17.966], [0.056, 7.168, 17.418], [0.334, 4.459, 17.033], [3.647, 10.131, 18.465], [3.505, 9.13, 16.75], [0.146, 5.488, 18.717], [10.482, 4.73, 20.668], [10.479, 7.453, 20.863], [10.49, 9.981, 20.664], [0.593, 1.172, 17.595], [1.737, 9.936, 22.619], [5.18, 7.397, 16.431], [3.482, 4.731, 20.67], [4.931, 2.452, 17.281], [10.483, 2.205, 20.862], [7.203, 4.973, 18.438], [9.886, 9.65, 16.537], [3.483, 7.451, 20.866], [8.731, 4.69, 22.624], [8.744, 8.82, 18.971], [6.987, 7.449, 20.857], [0.048, 0.846, 15.489], [8.787, 7.488, 16.628], [1.972, 6.395, 18.872], [1.737, 1.878, 22.672], [3.486, 0.732, 22.247], [3.078, 9.41, 14.278], [8.729, 7.134, 22.683], [5.183, 8.814, 19.045], [8.707, 6.095, 19.02], [8.792, 3.401, 18.912], [3.489, 9.976, 20.665], [6.983, 5.983, 22.252], [8.731, 3.32, 21.151], [5.878, 5.987, 15.362], [4.506, 8.072, 14.581], [3.424, 3.912, 17.078], [6.945, 3.041, 17.31], [6.982, 0.734, 22.251], [8.732, 8.569, 21.148], [5.16, 3.68, 19.025], [1.73, 4.686, 22.624], [8.737, 9.942, 22.616], [1.663, 3.777, 19.118], [1.672, 2.888, 17.345], [1.732, 8.567, 21.148], [1.988, 0.437, 15.019], [5.55, 6.138, 18.22], [8.372, 0.818, 18.401], [5.231, 1.883, 22.678], [5.232, 3.322, 21.15], [5.236, 8.568, 21.149], [1.727, 7.128, 22.678], [6.984, 9.979, 20.667], [10.478, 5.982, 22.254], [6.933, 9.752, 18.535], [1.701, 9.207, 18.782], [1.734, 3.32, 21.148], [3.48, 5.981, 22.255], [3.422, 6.474, 16.812], [8.731, 1.882, 22.677], [6.984, 4.727, 20.669], [10.316, 10.068, 18.478], [8.203, 5.592, 16.598], [1.43, 8.234, 14.792], [4.647, 5.857, 13.53], [2.972, 2.231, 14.274], [4.535, 2.279, 15.368], [9.657, 4.228, 15.019], [5.55, 0.595, 17.928], [9.15, 2.237, 16.348], [5.447, 9.521, 11.967], [1.958, 7.717, 17.18], [1.169, 2.715, 15.328]]}, "structure_after_r2SCAN": {"cell_angstrom": [10.5, 10.5, 28.0], "elements": "Si O O O O Si Si O O O Si O Si O O Si Si O Si Si O O O O O O O Si O O Si O O O O O O O Si O Si Si O O Si O Si O O O O Si O O O O Si O O O Si O O Si O O Si O O Si Si Si O Hf Hf O O O O O O O O Hf O Hf O O O O O Hf O Hf O Hf O O O O O Hf Hf O O Hf Hf O O O O O Hf Hf O O O O Hf Hf O O O O Hf Hf O O O O Hf Hf O O Hf Hf O Hf Hf O O O Hf O O Nd Sc O Nd O O O Sc O", "tags": "0000010110110111001010101011001011000011011001010110110111100001101001002212221211111122212121211221211122121112221111221221121112222221122122111111111111", "positions_angstrom": [[2.89, 8.423, 5.892], [7.888, 6.806, 6.24], [8.286, 2.009, 7.219], [9.665, 8.575, 5.744], [4.387, 8.602, 5.317], [8.38, 3.302, 17.387], [6.776, 9.222, 8.774], [3.726, 3.19, 10.227], [2.866, 4.513, 12.998], [8.072, 8.752, 7.91], [0.089, 8.83, 13.831], [0.311, 5.439, 12.879], [1.938, 3.24, 6.959], [7.204, 10.176, 9.994], [7.574, 8.052, 11.63], [7.982, 4.538, 9.321], [1.843, 8.073, 8.433], [3.144, 2.26, 6.48], [6.635, 6.931, 10.824], [1.388, 6.0, 6.434], [5.653, 1.707, 10.992], [4.971, 0.527, 5.727], [0.357, 8.351, 12.291], [1.742, 9.541, 5.535], [9.021, 3.376, 9.854], [8.966, 5.626, 8.429], [7.399, 5.517, 10.444], [9.162, 0.86, 12.712], [0.643, 9.047, 7.892], [0.4, 2.81, 6.655], [10.095, 2.147, 10.101], [2.182, 4.626, 6.196], [2.68, 9.498, 12.29], [9.261, 2.176, 13.625], [7.006, 9.18, 5.482], [5.868, 2.868, 6.171], [1.496, 6.551, 7.966], [10.315, 5.756, 6.136], [1.863, 8.287, 11.65], [5.486, 6.476, 11.82], [8.16, 8.385, 6.316], [7.062, 9.591, 11.54], [7.795, 10.512, 12.643], [10.125, 0.452, 6.264], [8.85, 5.644, 6.805], [1.027, 2.63, 10.729], [0.329, 9.528, 6.354], [1.941, 8.202, 10.038], [4.987, 1.571, 8.231], [9.563, 1.096, 11.187], [2.481, 6.916, 12.325], [9.874, 1.693, 7.236], [10.205, 10.432, 13.612], [3.674, 0.58, 10.343], [2.157, 7.042, 5.457], [4.034, 1.067, 13.095], [4.646, 0.551, 11.679], [1.853, 5.068, 10.661], [6.234, 7.811, 9.505], [5.635, 9.435, 7.647], [4.702, 1.822, 6.638], [6.578, 3.609, 8.533], [3.113, 8.473, 7.509], [1.75, 5.427, 12.24], [9.466, 7.995, 14.628], [1.97, 3.516, 8.544], [2.169, 3.608, 10.093], [10.328, 1.296, 8.721], [8.047, 4.34, 6.341], [4.558, 1.864, 9.769], [7.188, 3.207, 7.063], [5.518, 9.542, 6.034], [3.451, 3.216, 20.488], [10.45, 1.746, 21.882], [3.578, 6.146, 18.229], [6.946, 3.216, 20.493], [5.196, 5.703, 22.258], [5.201, 8.144, 22.309], [6.926, 9.366, 16.618], [5.202, 10.953, 22.254], [3.174, 2.44, 17.501], [0.033, 8.167, 17.264], [0.433, 5.489, 16.594], [3.634, 11.103, 18.085], [3.531, 10.011, 16.401], [0.084, 6.396, 18.342], [10.447, 5.744, 20.301], [10.445, 8.467, 20.496], [10.456, 10.995, 20.297], [0.579, 2.103, 17.286], [1.703, 10.95, 22.252], [5.166, 8.195, 16.266], [3.448, 5.744, 20.303], [4.916, 3.419, 16.852], [10.448, 3.218, 20.495], [7.043, 5.891, 18.002], [9.846, 10.527, 16.267], [3.449, 8.465, 20.499], [8.696, 5.703, 22.257], [8.685, 9.794, 18.631], [6.953, 8.463, 20.49], [0.031, 1.664, 15.17], [8.716, 8.301, 16.581], [1.886, 7.3, 18.619], [1.703, 2.892, 22.305], [3.451, 1.746, 21.88], [3.121, 9.985, 14.177], [8.695, 8.148, 22.316], [5.16, 9.832, 18.689], [8.58, 7.133, 18.502], [8.799, 4.429, 18.532], [3.455, 10.99, 20.298], [6.949, 6.997, 21.885], [8.697, 4.333, 20.784], [5.726, 6.486, 15.573], [4.504, 8.549, 14.379], [3.382, 4.85, 16.679], [6.935, 3.946, 16.967], [6.948, 1.748, 21.884], [8.698, 9.583, 20.781], [5.133, 4.62, 18.63], [1.696, 5.7, 22.257], [8.703, 10.956, 22.249], [1.63, 4.711, 18.735], [1.641, 3.822, 16.927], [1.698, 9.581, 20.781], [1.938, 1.094, 14.684], [5.441, 7.137, 18.143], [8.371, 1.808, 18.048], [5.196, 2.896, 22.311], [5.198, 4.335, 20.783], [5.202, 9.581, 20.782], [1.692, 8.142, 22.311], [6.949, 10.993, 20.3], [10.444, 6.996, 21.887], [6.903, 10.752, 18.154], [1.716, 10.185, 18.447], [1.699, 4.334, 20.781], [3.446, 6.995, 21.888], [3.353, 7.394, 16.605], [8.697, 2.896, 22.31], [6.95, 5.741, 20.302], [10.294, 11.024, 18.143], [8.164, 6.397, 16.256], [1.467, 8.832, 14.74], [4.479, 6.201, 13.714], [3.002, 2.758, 13.96], [4.585, 3.285, 14.927], [9.625, 5.23, 14.746], [5.518, 1.547, 17.475], [9.208, 3.254, 16.009], [5.482, 9.691, 11.904], [1.902, 8.64, 16.944], [1.188, 3.447, 14.969]]}, "notes_on_the_results": {"known_limit": "Where our DFT code holds a lanthanide's 4f shell in the core, it uses pslibrary's PAW files with an added f projector. That projector was set by agreement with VASP, so a repeat in VASP isn't wholly independent. "}, "run_times": ["melt and quench of 2 cells with the learned potential PET-MAD, 64 runs (154 atoms): 2,997 to 4,966 s each on 4 vCPUs (AMD EPYC, Intel Xeon).", "r²SCAN relaxation in our DFT code, 128 runs (154 atoms): 98 to 805 s each on 16 vCPUs (AMD EPYC, Intel Xeon).", "HSE06 single point in our DFT code, 4 runs (154 atoms): 372 to 585 s each on 16 vCPUs (AMD EPYC)."]}